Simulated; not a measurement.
{"formula": "Ni7Zn6Ge2", "space_group": "Fd-3m", "property": "phonon spectrum", "method": {"name": "harmonic phonons by finite displacements in r²SCAN", "program": "The DFT code for the forces and phonopy 4.13 for the interpolation, with our own scripts for the force constants and sums", "known_error": "In our tests on crystals that r²SCAN makes metals without moments, the entropy at 298 K was typically 2% from the measured one and at worst 13% too low (13 crystals), the highest optical frequency at Γ, without any longitudinal shift, typically 4% and at worst 14% (14), and the zone's boundary wasn't tested."}, "notes": ["The force constants are from frozen waves at 3 distinct wavevectors, on a superlattice that is at least 16 Å across.", "The electrons are smeared by 0.15 eV, which weakens any anomaly that comes from the Fermi surface.", "The sums over the modes are given whether or not the crystal survives to each temperature, and leave out anharmonicity, thermal expansion and the electrons' part.", "The k-points can move a metal's low modes far: in our tests a denser mesh raised one by half in one metal, and made a large imaginary one real in another.", "An instability that the Fermi surface causes between the calculated wavevectors could be missed, as could a weak one to a uniform strain.", "The Debye temperature is that of a Debye spectrum with the same mean frequency, and can lie far from the usual one, which rests on the sound waves.", "The dispersion's lines are in the reciprocal axes of the conventional cell, and run from Γ up to the wave that doubles the primitive cell. A point with * is interpolated, which is least sure for the lowest branches, and can make a real mode imaginary."], "structure": {"origin_choice": 2, "cell": {"a": 11.364}, "sites": [["Ni", "8a", 0.125, 0.125, 0.125], ["Ni", "48f", 0.3754, 0.125, 0.125], ["Zn", "16c", 0, 0, 0], ["Zn", "32e", 0.2511, 0.2511, 0.2511], ["Ge", "16d", 0.5, 0.5, 0.5]], "relaxed_in": "r²SCAN", "starting_structure": "a calculated one from the Materials Project"}, "values": {"has_imaginary_modes": false, "highest_frequency_cm-1": 276, "optical_frequencies_at_gamma_cm-1": [75, 75, 75, 85, 85, 85, 91, 91, 91, 103, 103, 103, 106, 106, 109, 109, 109, 110, 110, 110, 116, 116, 117, 125, 129, 129, 129, 148, 148, 148, 151, 163, 163, 163, 173, 173, 173, 174, 174, 175, 175, 175, 179, 179, 179, 184, 193, 193, 193, 203, 203, 203, 203, 203, 203, 213, 213, 213, 219, 224, 224, 224, 227, 227, 227, 227, 227, 230, 230, 230, 235, 235, 235, 237, 237, 241, 241, 241, 246, 246, 246, 263, 263, 263, 276, 276, 276], "frequencies_at_zone_boundary_cm-1": {"L": [53, 53, 56, 56, 80, 86, 86, 90, 90, 92, 97, 98, 104, 104, 106, 106, 107, 117, 117, 121, 121, 122, 122, 123, 127, 131, 131, 136, 137, 143, 143, 143, 143, 143, 146, 149, 149, 157, 158, 158, 158, 166, 166, 172, 173, 173, 175, 175, 177, 189, 189, 192, 192, 203, 203, 204, 205, 209, 211, 211, 213, 213, 215, 215, 219, 219, 222, 222, 222, 229, 241, 243, 243, 245, 245, 246, 246, 246, 249, 251, 254, 254, 256, 256, 261, 261, 261, 261, 261, 269], "X": [56, 56, 59, 59, 81, 81, 92, 92, 94, 94, 104, 104, 113, 113, 114, 114, 114, 114, 116, 116, 120, 120, 125, 125, 125, 125, 127, 127, 128, 128, 132, 132, 135, 135, 145, 145, 162, 162, 164, 164, 165, 165, 167, 167, 174, 174, 186, 186, 186, 186, 188, 188, 189, 189, 193, 193, 196, 196, 205, 205, 211, 211, 213, 213, 224, 224, 232, 232, 235, 235, 236, 236, 248, 248, 251, 251, 251, 251, 252, 252, 252, 252, 254, 254, 256, 256, 259, 259, 260, 260]}, "dispersion_cm-1": {"(ζ, 0, 0)": {"ζ = 0": [0, 0, 0, 75, 75, 75, 85, 85, 85, 91, 91, 91, 103, 103, 103, 106, 106, 109, 109, 109, 110, 110, 110, 116, 116, 117, 125, 129, 129, 129, 148, 148, 148, 151, 163, 163, 163, 173, 173, 173, 174, 174, 175, 175, 175, 179, 179, 179, 184, 193, 193, 193, 203, 203, 203, 203, 203, 203, 213, 213, 213, 219, 224, 224, 225, 227, 227, 227, 227, 227, 230, 230, 230, 235, 235, 235, 237, 237, 241, 241, 241, 246, 246, 246, 263, 263, 263, 276, 276, 276], "ζ = 1/2*": [47, 47, 65, 71, 71, 72, 74, 83, 92, 93, 93, 95, 95, 100, 103, 103, 111, 114, 114, 114, 116, 122, 122, 122, 125, 128, 137, 140, 140, 140, 140, 140, 141, 148, 148, 153, 154, 156, 156, 164, 166, 169, 169, 173, 174, 177, 178, 185, 185, 189, 189, 189, 195, 198, 203, 206, 208, 208, 210, 211, 212, 212, 218, 220, 220, 221, 221, 228, 228, 229, 233, 236, 237, 238, 240, 240, 247, 247, 247, 249, 250, 251, 252, 252, 259, 259, 259, 270, 271, 271], "ζ = 1": [56, 56, 59, 59, 81, 81, 92, 92, 94, 94, 104, 104, 113, 113, 114, 114, 114, 114, 116, 116, 120, 120, 125, 125, 125, 125, 127, 127, 128, 128, 132, 132, 135, 135, 145, 145, 162, 162, 164, 164, 165, 165, 167, 167, 174, 174, 186, 186, 186, 186, 188, 188, 189, 189, 193, 193, 196, 196, 205, 205, 211, 211, 213, 213, 224, 224, 232, 232, 235, 235, 236, 236, 248, 248, 251, 251, 251, 251, 252, 252, 252, 252, 254, 254, 256, 256, 259, 259, 260, 260]}, "(ζ, ζ, 0)": {"ζ = 0": [0, 0, 0, 75, 75, 75, 85, 85, 85, 91, 91, 91, 103, 103, 103, 106, 106, 109, 109, 109, 110, 110, 110, 116, 116, 117, 125, 129, 129, 129, 148, 148, 148, 151, 163, 163, 163, 173, 173, 173, 174, 174, 175, 175, 175, 179, 179, 179, 184, 193, 193, 193, 203, 203, 203, 203, 203, 203, 213, 213, 213, 219, 224, 224, 225, 227, 227, 227, 227, 227, 230, 230, 230, 235, 235, 235, 237, 237, 241, 241, 241, 246, 246, 246, 263, 263, 263, 276, 276, 276], "ζ = 1/2*": [30, 66, 70, 71, 72, 83, 84, 90, 91, 94, 94, 95, 99, 103, 105, 108, 110, 111, 114, 116, 117, 119, 121, 125, 126, 128, 132, 136, 138, 139, 142, 142, 145, 145, 150, 150, 152, 153, 157, 160, 168, 169, 169, 173, 174, 179, 179, 180, 181, 183, 184, 194, 195, 197, 197, 198, 200, 203, 206, 207, 207, 210, 214, 220, 222, 228, 231, 231, 231, 233, 234, 238, 240, 243, 244, 244, 245, 248, 250, 252, 252, 254, 255, 256, 256, 257, 259, 264, 266, 270], "ζ = 1": [56, 56, 59, 59, 81, 81, 92, 92, 94, 94, 104, 104, 113, 113, 114, 114, 114, 114, 116, 116, 120, 120, 125, 125, 125, 125, 127, 127, 128, 128, 132, 132, 135, 135, 145, 145, 162, 162, 164, 164, 165, 165, 167, 167, 174, 174, 186, 186, 186, 186, 188, 188, 189, 189, 193, 193, 196, 196, 205, 205, 211, 211, 213, 213, 224, 224, 232, 232, 235, 235, 236, 236, 248, 248, 251, 251, 251, 251, 252, 252, 252, 252, 254, 254, 256, 256, 259, 259, 260, 260]}, "(ζ, ζ, ζ)": {"ζ = 0": [0, 0, 0, 75, 75, 75, 85, 85, 85, 91, 91, 91, 103, 103, 103, 106, 106, 109, 109, 109, 110, 110, 110, 116, 116, 117, 125, 129, 129, 129, 148, 148, 148, 151, 163, 163, 163, 173, 173, 173, 174, 174, 175, 175, 175, 179, 179, 179, 184, 193, 193, 193, 203, 203, 203, 203, 203, 203, 213, 213, 213, 219, 224, 224, 225, 227, 227, 227, 227, 227, 230, 230, 230, 235, 235, 235, 237, 237, 241, 241, 241, 246, 246, 246, 263, 263, 263, 276, 276, 276], "ζ = 1/4*": [29, 29, 69, 71, 71, 82, 85, 85, 86, 89, 89, 95, 97, 97, 100, 106, 106, 111, 111, 112, 115, 117, 124, 126, 126, 129, 129, 137, 137, 139, 143, 143, 143, 151, 151, 151, 156, 157, 161, 161, 170, 173, 173, 174, 174, 176, 176, 182, 189, 189, 190, 193, 196, 200, 200, 200, 211, 211, 213, 213, 213, 216, 216, 219, 221, 221, 222, 225, 225, 225, 231, 237, 237, 240, 240, 241, 242, 242, 248, 248, 249, 251, 251, 252, 259, 260, 260, 272, 272, 274], "ζ = 1/2": [53, 53, 56, 56, 80, 86, 86, 90, 90, 92, 97, 98, 104, 104, 106, 106, 107, 117, 117, 121, 121, 122, 122, 123, 127, 131, 131, 136, 137, 143, 143, 143, 143, 143, 146, 149, 149, 157, 158, 158, 158, 166, 166, 172, 173, 173, 175, 175, 177, 189, 189, 192, 192, 203, 203, 204, 205, 209, 211, 211, 213, 213, 215, 215, 219, 219, 222, 222, 222, 229, 241, 243, 243, 245, 245, 246, 246, 246, 249, 251, 254, 254, 256, 256, 261, 261, 261, 261, 261, 269]}}, "density_of_states": {"bin_width_cm-1": 20, "percent_of_modes": [0, 0, 1, 4, 8, 10, 11, 9, 10, 9, 9, 9, 16, 3]}, "mean_frequency_cm-1": 173, "mean_frequency_by_element_cm-1": {"Ni": 174, "Zn": 176, "Ge": 159}, "debye_temperature_of_the_mean_frequency_K": 332, "widest_gap_cm-1": 0, "zero_point_energy_meV_per_atom": 32.2, "vibrational_free_energy_meV_per_atom": {"50 K": 32, "100 K": 29, "200 K": 11, "298 K": -17, "600 K": -147, "1000 K": -378}, "vibrational_entropy_J_per_K_mol_atoms": {"50 K": 2.6, "100 K": 9.9, "200 K": 23.1, "298 K": 32.1, "600 K": 48.9, "1000 K": 61.6}, "isochoric_heat_capacity_J_per_K_mol_atoms": {"50 K": 6.1, "100 K": 15.3, "200 K": 21.7, "298 K": 23.4, "600 K": 24.5, "1000 K": 24.8}, "isochoric_specific_heat_at_298_K_J_per_g_K": 0.37, "mean_on_site_force_constant_N_per_m": {"Ni": 118, "Zn": 134, "Ge": 121}, "rms_displacement_along_one_axis_at_298_K_Å": {"Ni": 0.087, "Zn": 0.084, "Ge": 0.083}, "rms_displacement_along_one_axis_at_0_K_Å": {"Ni": 0.044, "Zn": 0.042, "Ge": 0.041}}, "ground_state": {"method": "r²SCAN", "program": "dft", "energy_above_hull_meV_per_atom": 22, "magnetic_order": "none"}, "notes_on_the_results": {"notes": ["The zone's boundary is listed only where a wave doubles the cell. The softest mode there has 51% of its kinetic energy on Zn and 45% on Ni, and moves the atoms mostly across the wavevector. Ni moves furthest.", "The spectrum has no gap wider than 6 cm⁻¹."]}, "run_times": {"this_property": ["r²SCAN single point (30 atoms, 6×6×6 k-mesh): 1.7 min on 4 vCPUs (Intel Xeon).", "r²SCAN single point, 26 runs: from 1.9 min (30 atoms, 6×6×6 k-mesh) to 17 min (60 atoms, 108 k-points) on 16 vCPUs, summing to 3.8 h.", "phonopy, phonon spectrum and thermal properties from given force constants (30 atoms): 4 s on 4 vCPUs (AMD EPYC).", "phonopy, phonon density of states from given force constants (30 atoms): 3 s on 4 vCPUs (AMD EPYC).", "phonopy, phonon dispersion from given force constants (30 atoms): 3 s on 4 vCPUs (AMD EPYC).", "Together these used 60 vCPU-hours."]}}